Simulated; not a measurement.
{"formula": "Pd3Pt2Ga2", "space_group": "C2/m", "property": "orbital make-up of the electronic states", "method": {"name": "r²SCAN, with Löwdin's projections of the states", "program": "our DFT code", "known_error": "In our tests on 61 crystals, our DFT code and VASP agreed within 0.05 eV on a centre and 1 point on a share nine times in ten, but another choice of orbitals often changes a share by 10 to 60% of itself, and typically moves a centre by 0.1 eV, or by 0.3 for an early metal's d and 0.7 for a metal's p."}, "notes": ["Our DFT code projects the states on free atoms' orbitals, made orthogonal by Löwdin's method, and our own script averages over energy, so counts and shares are approximate.", "A shell's centre is the mean energy of the middle 80% of its filled states, over all its element's atoms, and its marks are the means around their 10% and 90% points. Its count includes its share of the bonds, so a formally empty shell has one too.", "Energies are from the Fermi level, and states are counted down to −12 eV, or −17 for Ga 4s and Ga 4p. A shell may have gaps between its marks, so its centre is a mean and needn't be a level. Weight in a distant band can pull a mark far out, and the centre too.", "Densities of states are of both spins, and are converged to about 5%, except beside narrow peaks and in dips. Those at the Fermi level are averaged over about 0.1 eV, so beside a steep edge they take in its tail.", "The rest of the states lies in shells that aren't named, such as most elements' outer s, or in no orbital, as between the atoms. Most metals' empty p shells aren't projected on, so their neighbours' counts and shares take in part of that weight.", "These states are calculated without spin–orbit coupling, which would split Pt 5d."], "values": {"filled_shells": {"Pd 4d": {"electrons_per_atom": 9.3, "centre_eV": -2.92, "lower_mark_eV": -5.1, "upper_mark_eV": -1.0}, "Pt 5d": {"electrons_per_atom": 9.0, "centre_eV": -3.23, "lower_mark_eV": -5.3, "upper_mark_eV": -1.2}, "Ga 4s": {"electrons_per_atom": 1.1, "centre_eV": -7.44, "lower_mark_eV": -9.4, "upper_mark_eV": -2.3}, "Ga 4p": {"electrons_per_atom": 2.1, "centre_eV": -4.3, "lower_mark_eV": -7.2, "upper_mark_eV": -1.1}}, "states_at_the_fermi_level_per_eV_per_atom": 0.45, "mean_states_per_eV_per_atom_in_ranges_from_the_fermi_level": {"−1.5 to 0 eV": 0.85, "−0.3 to 0 eV": 0.49, "0 to 0.3 eV": 0.43, "0 to 1.5 eV": 0.32}, "shares_at_the_fermi_level_percent": {"Pd 4d": 40, "Pt 5d": 24, "Ga 4p": 19, "Ga 4s": 4, "the rest": 13}, "states_at_the_fermi_level_per_eV_per_atom_of_its_element": {"Pd 4d": 0.42, "Pt 5d": 0.38, "Ga 4s": 0.07, "Ga 4p": 0.3}}, "structure": {"cell": {"a": 8.351, "b": 3.978, "c": 6.495, "beta": 105.17}, "sites": [["Pd", "2a", 0, 0, 0], ["Pd", "4i", 0.1343, 0, 0.4325], ["Pt", "4i", 0.3977, 0, 0.244], ["Ga", "4i", 0.3028, 0, 0.826]], "relaxed_in": "r²SCAN", "starting_structure": "a calculated one from the Alexandria database"}, "ground_state": {"method": "r²SCAN", "program": "our DFT code", "energy_above_hull_meV_per_atom": 47, "magnetic_order": "none"}, "notes_on_the_results": {"notes": ["Within 1.5 eV of the Fermi level the density of states, per eV and atom and averaged over about 0.1 eV, is highest (1.63) at the lower end of that range. Within 1.5 eV of the Fermi level it is lowest (0.25) at +1.35 eV."]}, "run_times": {"this_property": ["Our DFT code, r²SCAN single point with density of states (7 atoms, 600 k-points, 3,564-point k-mesh for the density of states): 40 s on 16 vCPUs (AMD EPYC)."]}}